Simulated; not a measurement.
{"formula": "AgZn2F6", "space_group": "P4_2/mnm", "property": "refractive index and optical absorption", "method": {"name": "r²SCAN by independent particles, moved to HSE06's gap, without excitons, local fields, phonons or spin–orbit coupling", "program": "dft", "known_error": "We have no test on magnets, and in our tests on 54 other crystals with direct gaps over 1.2 eV, it missed the refractive index measured below the gap by 3% on average."}, "notes": ["The onsets share the error of HSE06's gap. We have no test on such magnets, and in our tests on 44 magnetic insulators of 3d metals HSE06 missed the measured gap by 0.7 eV on average.", "The remaining notes are on the crystal's structure and ground state.", "r²SCAN can choose the wrong magnetic order, or give one to a crystal that really has none."], "caution": "Some of these results are doubtful; see the notes after them.", "structure": {"cell": {"a": 4.739, "c": 9.983}, "sites": [["Ag", "2a", 0, 0, 0], ["Zn", "4e", 0, 0, 0.3303], ["F", "4f", 0.3118, 0.3118, 0], ["F", "8j", 0.2925, 0.2925, 0.3192]], "relaxed_in": "r²SCAN", "starting_structure": "a calculated one from the Alexandria database"}, "values": {"refractive_index_at_long_wavelengths": 1.71, "electronic_permittivity": 2.92, "refractive_index_at_589_nm": 1.82, "refractive_index_at_589_nm_by_polarisation": {"across c": 1.87, "along c": 1.7}, "birefringence_at_long_wavelengths": 0.099, "birefringence_at_589_nm": 0.173, "abbe_number": null, "onset_of_direct_absorption_at_1_per_μm_eV": 2.57, "onset_above_band_gap_eV": 0.04, "onset_of_direct_absorption_at_10_per_μm_eV": 3.03, "direct_absorption_at_589_nm_per_μm": 0, "efficiency_of_an_ideal_solar_cell_0.5_μm_thick_by_direct_absorption_percent": 8.7}, "ground_state": {"method": "r²SCAN", "program": "dft", "energy_above_hull_meV_per_atom": 38, "magnetic_order": "antiferromagnetic"}, "notes_on_the_results": {"notes": ["Every transition is moved up by 1.79 eV, which makes the least direct gap 2.55 eV, as in HSE06. That is also its band gap, to within 0.02 eV.", "The transition across r²SCAN's least direct gap is forbidden or nearly so: its Kane energy 2|p|²/m is under 0.01 eV. No transition at that point up to 3.0 eV higher has a mean Kane energy of 1 eV.", "The polarisations' onsets lie close together: their spread, from where one reaches 1 per μm to where all do, is 0.04 eV.", "Up to 10 eV, the mean ε₂, smoothed, has peaks of 3.1 at 3.1 eV, 2.4 at 3.5 eV, 1.2 at 4.6 eV and 0.96 at 5.9 eV.", "The mean index rises by 0.2046 from 656 to 486 nm, for an Abbe number of 4.0, which doesn't count, since the crystal absorbs at or near those wavelengths.", "Sunlight (AM1.5G) offers 5.8 mA/cm² above the band gap of 2.53 eV, of which a film 500 nm thick on a mirror, with no reflection at its front, absorbs 4.3. With only the radiative loss of a perfect absorber with that gap, a film's efficiency would be 8.7%. That is as uncertain as the absorption near the edge.", "The shift exceeds the gap that it corrects, so the strength of the absorption near the edge is uncertain. Where that absorption is strong, the index is uncertain too, even at long wavelengths. In a magnet one shift for all transitions is crude, and those within an ion's own shell, which colour many such crystals, are missing.", "The order of its spins splits polarisations that the given structure makes alike, so the spread of the onsets is unsure, and the birefringence may owe something to that order.", "The remaining notes are on the crystal's structure and ground state.", "Without a U, the gap in r²SCAN of a compound with moments on an open d shell can be several times too narrow."]}, "run_times": {"this_property": ["HSE06 single point with band energies (36 atoms, 45 k-points, bands at 10 k-points, spin-polarised): 2.7 min on 32 vCPUs (AMD EPYC).", "r²SCAN single point with independent-particle optics, 2 runs (36 atoms, 96 k-points, spin-polarised): 68 s (1 k-point for the optics, 45 empty bands) and 46 min (100 empty bands) on 16 vCPUs (AMD EPYC).", "Together these used 14 vCPU-hours."]}}